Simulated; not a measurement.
{"formula": "C2H4N6O2", "space_group": "C2/c", "property": "effective masses", "method": {"name": "r²SCAN+rVV10 without spin–orbit coupling or phonons, as the bare bands' conductivity masses, averaged over each edge's carriers at 300 K", "program": "The DFT code and BoltzTraP2 26.3.1", "known_error": "We have no test on crystals of molecules or on bands as narrow as its electrons', whose masses depend strongly on the functional, and whose real carriers often hop as small polarons."}, "notes": ["A carrier's mass is the harmonic mean over directions.", "The distance to the next band is the least at one k-point, among the states within 0.1 eV of the edge.", "Coordinates of k are in the reciprocal axes of the conventional cell.", "The remaining notes are on the crystal's structure and ground state.", "In a crystal of molecules, the gap in r²SCAN+rVV10 was typically 35 to 45% narrower than by G₀W₀ in our tests."], "caution": "Some of these results are doubtful; see the notes after them.", "structure": {"cell": {"a": 12.664, "b": 4.727, "c": 17.989, "beta": 100.02}, "sites": [["C", "8f", 0.0988, 0.2479, 0.0829], ["C", "8f", 0.1875, 0.379, 0.1269], ["H", "8f", 0.033, 0.4683, 0.3967], ["H", "8f", 0.0559, 0.2046, 0.4669], ["H", "8f", 0.0908, 0.0456, 0.8692], ["H", "8f", 0.1107, 0.2661, 0.8017], ["O", "8f", 0.1046, 0.3148, 0.6915], ["O", "8f", 0.2205, 0.2086, 0.2964], ["N", "8f", 0.0057, 0.297, 0.4227], ["N", "8f", 0.1174, 0.2433, 0.859], ["N", "8f", 0.1387, 0.0396, 0.043], ["N", "8f", 0.1921, 0.3977, 0.6766], ["N", "8f", 0.225, 0.2626, 0.8903], ["N", "8f", 0.244, 0.0353, 0.0607]], "relaxed_in": "r²SCAN+rVV10", "starting_structure": "a measured one from the Crystallography Open Database"}, "values": {"electron_mass_mₑ": 14, "electron_masses_by_direction_mₑ": {"normal to the ab plane": 8.0, "along b": 18, "along a": 25}, "electron_density_of_states_mass_mₑ": 13, "effective_density_of_conduction_states_at_300_K_per_cm3": 1.1e+21, "conduction_bottom_at": "Γ", "distance_to_the_next_conduction_band_eV": 0.0, "hole_mass_mₑ": 2.5, "hole_masses_by_direction_mₑ": {"at 8° from the normal to the bc plane": 1.6, "at 8° from c": 2.9, "along b": 4.3}, "hole_density_of_states_mass_mₑ": 2.4, "effective_density_of_valence_states_at_300_K_per_cm3": 9.2e+19, "valence_top_at": "zone-boundary point k = (1, 0, 0)", "distance_to_the_next_valence_band_eV": 0.0}, "ground_state": {"method": "r²SCAN+rVV10", "program": "dft", "energy_above_hull_meV_per_atom": 500, "magnetic_order": "none"}, "notes_on_the_results": {"notes": ["A check of the slopes at some points suggests that the interpolation makes the electrons about 8% too heavy.", "The remaining notes are on the crystal's structure and ground state.", "Another structure of this formula, a measured one (COD 7124690) in space group P2_1, made of separate C₂H₄O₂N₆ molecules whose atoms are bonded differently, lies 28 meV per atom below the crystal."]}, "run_times": {"this_property": ["r²SCAN+rVV10 single point with band energies, 6 runs (56 atoms, 25 k-points): from 9 s (bands at 33 k-points) to 2.6 min (bands at 320 k-points) on 16 vCPUs, summing to 6.3 min.", "BoltzTraP2, band interpolation and Boltzmann transport (56 atoms, 8 bands, 470 irreducible k-points): 17 s on 4 vCPUs (AMD EPYC).", "Together these used 1.7 vCPU-hours."]}}